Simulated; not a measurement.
{"formula": "Sr5(PO4)3F", "space_group": "P6_3/m", "property": "barrier to an ion's migration", "of": {"ion": "F", "charge": -1, "mechanism": "interstitial", "path": "the easiest"}, "method": {"name": "HSE06 in a supercell, on paths from nudged elastic bands in the learned potential PET-MAD", "program": "The DFT code, with UPET 0.3.1 and ASE 3.30 for the paths", "known_error": "In our tests on 21 barriers of charged defects in insulators, nearly all of them vacancies, HSE06 missed the measured one by 0.16 eV on average and was too low in 17, where r²SCAN missed by 0.13 eV."}, "notes": ["The barrier is the least energy, above the lowest form of one isolated interstitial, at which the hops that were found join into an endless path. The energy to make the interstitial, its binding to other defects, and zero-point motion are left out.", "The potential's own figures, the hops' lengths and the size corrections come from structures that the learned potential PET-MAD relaxed and DFT didn't. The potential was trained on r²SCAN, and has no notion of charge.", "Each energy has its own size correction, for the strain between the defect and its periodic copies, which the potential finds in a cell of 252 atoms.", "HSE06 samples the supercell's whole zone with one special k-point.", "The search follows a limited number of forms and hops, and can miss a lower path.", "Fixed settings of the search for hops, unless a run says otherwise: BFGS relaxes the defect's forms to 0.015 eV/Å or for 150 steps, whichever comes first. Each hop is first relaxed halfway along, in up to 5 of the roomiest ways past the atoms in between. Only hops that may bear on a barrier, and a few more, get a band, by one of those ways. Another way gets one only if its middle lies below that band's top, so a lower way can be missed. A band starts with 5 to 9 images between its ends, and has springs of 1 eV/Å² and the improved tangent. FIRE moves it to 0.3 eV/Å or for 25 steps, and then, with its top image climbing and looser limits for the others, to 0.04 eV/Å or for 80 steps. A band that passes a resting place is split there. A top image that hasn't settled is then moved on its own, by BFGS. A hop is given up if its ends relax to other places, if over 0.12 eV/Å is left on its top image, or if an atom jumps over 2.2 Å between images. In a larger cell BFGS relaxes each form and saddle to 0.01 eV/Å or for 110 steps, with a saddle kept from moving along its unstable mode, or along its band if none is found. It counts as lost there if its fastest atom's distance to one of its 4 nearest neighbours changes by over 0.3 Å. Any band still running 120 minutes into the search is stopped, and so is any relaxation at 180 minutes.", "Fixed settings of the denser bands in PET-MAD: up to 12 hops that still have no saddle, and may decide the easiest path or the barrier that was asked for, get such bands from two starts, and keep the lower. Those have 7 to 35 images between their ends, whatever number the run has set, and springs of 5 eV/Å². FIRE moves them whole for up to 250 steps, and only then do their top images climb, by BFGS. They are given up 220 minutes into the search, and in this potential the search's other two limits on time are 180 minutes longer than usual.", "Fixed settings of DFT's correction of a hop: it takes up to 10 quasi-Newton steps, which start from the potential's force constants and move no atom over 0.2 Å. They end once the next is predicted to change the energy by under 0.02 eV, or 0.06 after the last that is allowed, and that change is added. A saddle whose first forces reach 0.15 eV/Å (rms) is also tested by a step off it, if any step is left. HSE06 takes its own such steps after the semilocal functional's, from that one's geometry and force constants wherever it has settled the cell.", "The remaining notes are on the crystal's structure and ground state.", "The gap in r²SCAN is typically 20 to 30% too narrow, by our tests."], "structure": {"cell": {"a": 9.725, "c": 7.299}, "sites": [["Sr", "4f", "1/3", "2/3", -0.0003], ["Sr", "6h", 0.0143, 0.2545, 0.25], ["P", "6h", 0.4001, 0.3679, 0.25], ["O", "6h", 0.1494, 0.6688, 0.25], ["O", "6h", 0.5362, 0.1197, 0.25], ["O", "12i", 0.0845, 0.3448, 0.5789], ["F", "2a", 0, 0, 0.25]], "relaxed_in": "r²SCAN", "starting_structure": "a measured one from the Crystallography Open Database"}, "values": {"barrier_eV": 0.01, "path_crosses_the_crystal": "along c", "hops_calculated_in_DFT": [{"between": "form A and form B", "length_Å": 0.77, "direction": "along c", "saddle_above_the_lowest_form_eV": 0.01}], "energy_above_the_lowest_form_eV": {"form A": 0.0, "form B": 0.01}, "size_correction_in_the_barrier_eV": 0.0, "by_the_learned_potential_alone": {"barrier_eV": 0.01, "energies_along_the_limiting_hop_without_size_correction_eV": [0.0, 0.0, 0.0, 0.0, 0.0, 0.0, 0.01]}}, "ground_state": {"method": "r²SCAN", "program": "dft", "energy_above_hull_meV_per_atom": 0, "magnetic_order": "none"}, "notes_on_the_results": {"notes": ["The supercell has 84 atoms and repeats every 9.7 Å, with the crystal's lattice held. The interstitial is made by adding F⁻, against a uniform background charge, so no polaron goes with it. The lattice is r²SCAN's, and HSE06's own could give another barrier. The potential has no notion of charge, so its own energies may be those of another charge.", "As the potential relaxes it, without DFT, the interstitial can rest in several forms. Form A is a pair of F atoms 2.63 Å apart, in place of one on a site of F. Form B, which is as low, is spread out, with 3 F atoms off their sites in place of 2, whose sites span 3.65 Å.", "In the potential the limiting hop only rises, with no saddle, so its top is the interstitial at its upper end.", "For comparison, r²SCAN by the DFT code puts the limiting saddle 0.02 eV above the same form of the interstitial, with the same correction for the cell's size, where HSE06 has 0.01. r²SCAN's forces were already small for the interstitial and the saddle, which it left as the potential had relaxed them.", "On the interstitial as the potential had relaxed it, HSE06 found forces of 0.16 eV/Å (rms), and took 1 step, which moved atoms by up to 0.07 Å. On the saddle as the potential had relaxed it, HSE06 found forces of 0.16 eV/Å (rms), and took 1 step, which moved atoms by up to 0.08 Å.", "HSE06's barrier was sought only for the easiest path. In the semilocal functional, the easiest path takes 0.02 eV, and joining hops into one network in all three directions takes 1.88 eV, by a calculation that rests partly on structures which only the potential PET-OMat relaxed.", "In the supercell the potential has 0.01 eV for the saddle that limits its own easiest path, and on the same structures, with no atom moved, a second potential, PET-OMat, has 0.00 eV."]}, "run_times": {"this_property": ["HSE06 single point, 7 runs: from 18 s (42 atoms, 2×2×2 k-mesh) to 50 s (85 atoms, 1 k-point, charged cell) on 16 vCPUs (AMD EPYC), summing to 4.9 min.", "r²SCAN single point, 4 runs: from 14 s (42 atoms, 2×2×2 k-mesh) to 28 s (85 atoms, 1 k-point, charged cell) on 4 vCPUs (AMD EPYC), summing to 96 s.", "The learned potential PET-MAD, relaxations and nudged elastic bands for an interstitial's hops, then single points of the smaller cell in PET-OMat (85 atoms, at least 1 path, minima and saddles relaxed again with 253 atoms): 5.6 min on 16 vCPUs (AMD EPYC).", "The learned potential PET-MAD, finite-difference Hessian to precondition DFT's steps, 3 runs (85 atoms): 82 s to 2.2 min each on 4 vCPUs (AMD EPYC), summing to 5.8 min.", "Together these used 3.3 vCPU-hours."]}}